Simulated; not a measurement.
{"formula": "RbYScBr6", "space_group": "P-31c", "property": "orbital make-up of the electronic states", "method": {"name": "r²SCAN+rVV10, with Löwdin's projections of the states", "program": "our DFT code", "known_error": "In our tests on 61 crystals, our DFT code and VASP agreed within 0.05 eV on a centre and 1 point on a share nine times in ten, but another choice of orbitals often changes a share by 10 to 60% of itself, and typically moves a centre by 0.1 eV, or by 0.3 for an early metal's d and 0.7 for a metal's p."}, "notes": ["Our DFT code projects the states on free atoms' orbitals, made orthogonal by Löwdin's method, and our own script averages over energy, so counts and shares are approximate.", "The remaining notes are on the crystal's structure and ground state.", "Without a U, the gap in r²SCAN+rVV10 of a compound with moments on an open d shell can be several times too narrow.", "r²SCAN+rVV10 can choose the wrong magnetic order, or give one to a crystal that really has none."], "caution": "The crystal's structure or ground state is in some doubt; see the notes after the results.", "structure": {"cell": {"a": 7.115, "c": 14.871}, "sites": [["Rb", "2b", 0, 0, 0], ["Y", "2c", "1/3", "2/3", 0.25], ["Sc", "2d", "2/3", "1/3", 0.25], ["Br", "12i", 0.0055, 0.3719, 0.6413]], "relaxed_in": "r²SCAN+rVV10", "starting_structure": "a calculated one from the Alexandria database"}, "values": {"filled_shells": null, "shares_of_the_band_edges_percent": null}, "ground_state": {"method": "r²SCAN+rVV10", "program": "our DFT code", "energy_above_hull_meV_per_atom": 59, "magnetic_order": "ferromagnetic", "kind_of_order_is_decided_in_this_method": false}, "notes_on_the_results": {"notes": ["A run for this analysis departs from the ground state's: the bands overlap by at least 0.04 eV where they had a gap of 0.35, though this report still divides filled states from empty ones at the valence-band top. So one of the two isn't converged, or they are in different states. For that reason its figures, which follow, don't count as the crystal's values. Filled states per atom, of the shells that this analysis covers, with their centre, and in brackets their mean energies around the 10% and the 90% mark: Rb 4p, 6.0 electrons at −13.26 eV (−13.31 to −13.23); Y 4d, 1.5 electrons at −5.85 eV (−6.56 to −2.37); Sc 3d, 1.9 electrons at −2.47 eV (−6.18 to 0.00); Br 4p, 5.5 electrons at −5.58 eV (−6.58 to −4.74). Energies are from the valence-band top, and states are counted down to −17 eV. A shell may have gaps between its marks, and a little weight in a distant band can pull either one far out. The d shells of Y and Sc are wide enough to take in part of their neighbours' states, so their counts can be too high.", "A run for this analysis departs from the ground state's: the bands overlap by at least 0.04 eV where they had a gap of 0.35, though this report still divides filled states from empty ones at the valence-band top. So one of the two isn't converged, or they are in different states. For that reason its figures, which follow, don't count as the crystal's values. States within 0.3 eV of the valence-band top: 78% Sc 3d, 11% Y 4d, 7% Br 4p and 4% in other orbitals. The highest filled state itself is 89% Sc 3d, 6% Br 4p, 2% Y 4d and 3% in other orbitals. The d shells of Y and Sc are wide enough to take in part of their neighbours' states, so their shares can be too high. States within 0.3 eV of the conduction-band bottom: 71% Sc 3d, 18% Y 4d, 7% Br 4p and 4% in other orbitals. The lowest empty state itself is 83% Sc 3d, 7% Br 4p, 4% Y 4d and 6% in other orbitals. The analysis covers only Y 4d, Sc 3d and Br 4p, so any other shell, such as the s of Rb, Y and Sc, counts among the other orbitals, however large its part. The other spin's edge lies 4.37 eV below the top and 0.20 eV above the bottom. The top and the bottom have the same spin.", "The remaining notes are on the crystal's structure and ground state.", "The magnetic order is undecided, since the lowest states are too close to rank with confidence. The spins lie 7.1 Å or more apart and hardly couple, so they would be paramagnetic at all but the lowest temperatures."]}, "run_times": {"this_property": ["Our DFT code, r²SCAN+rVV10 single point with density of states, 2 runs (18 atoms, 324-point k-mesh for the density of states, spin-polarised): 1.9 min (75 k-points) and 2.4 min (147 k-points) on 16 vCPUs (Intel Xeon)."]}}